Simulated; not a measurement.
{"material": "amorphous Al₀.₆Ta₀.₄O₁.₉ on 4H-SiC", "family": "amorphous insulators on GaN and silicon carbide", "design": {"channel": "4H-SiC", "host": "Al", "guest": "Ta", "share": 0.4, "nitrogen": 0}, "what": "one periodic stack of amorphous Al₀.₆Ta₀.₄O₁.₉ and 4H-SiC(0001), with two interfaces", "formula": "Al22Ta14C120H24O80Si120", "method": "Quenched from the melt with the learned potential PET-MAD, and partly relaxed in r²SCAN with the channel's inner planes held. The barriers use this stack's line-up, HSE06 edges for the channel, and dielectric-dependent PBE0 edges for the vibrating glass. The channel is two mirrored halves, whose backs are capped with hydrogen and face each other across a gap.", "check_against_measurements": {"summary": "Barriers for holes were compared with 18 photoemission values from three groups, mostly of simple oxides on GaN. A change of insulator within one group's values was 0.63 eV off, against 1.03 eV for predicting no change, but among the metal oxides alone it was hardly better than predicting no change. Barriers for electrons failed the same check (1.6 eV off, no better than no change), and oxynitrides, the interface's own dipole and the other properties are unchecked.", "properties": {"barrier for holes": {"bar": "missed, with an error in a change of 0.63 eV, where 0.5 was allowed and predicting no change gives 1.03", "least_change_taken_as_resolved": "0.65 eV"}}, "failed": {"barrier for electrons": "an error in a change of 1.63 eV, against a bar of 0.50 and 1.60 for predicting no change"}}, "known_limit": "Against 12 measured cases on GaN and SiC, ten of this method's conduction edges were within about 0.8 eV, as often high as low. MgO's was about 3 eV too low, and that of an oxide of Al and Ti 1.5 eV too high. So a change in the barrier for electrons between insulators was no better than predicting none.", "caveats": ["By our own rule, a cell is partly crystallised if its cations' strongest Bragg peak is over half a perfect crystal's. Glassy ones have 0.15 to 0.4 of it, and some lie between.", "The hybrid's gaps of these glasses can miss those of real films by about 2 eV either way. Silica's is 9.9 eV against a measured 8.9 (Afanas'ev and Stesmans, 2000), and MgO's barriers on GaN are 2.3 eV for holes and 0.1 for electrons, against a measured 1.2 and 2.8 (Supardan and colleagues, 2019)."], "against_photoemission": "This very pair wasn't compared. In the check's Al₂O₃ on 4H-SiC, the insulator's conduction edge over the channel's valence edge is 0.82 eV below one group's measured value, and the barrier for holes is 0.71 eV above one group's measured value. This design may miss by another amount.", "quench_ps": 14.1, "partly_crystallised": false, "strongest_bragg_peak_of_the_cations": 0.224, "barriers_ev": {"electrons": 0.769, "holes": 2.582}, "r2scan_gap_at_one_k_point_ev": 2.757, "largest_force_left_ev_angstrom": 0.112, "structure_from_learned_potential": {"lattice_angstrom": [[9.228, 5.328, 0.0], [-9.228, 5.328, 0.0], [0.0, 0.0, 45.989]], "sites_fractional": [["Si", 0.0007, 0.5051, 0.5961], ["Si", 0.1679, 0.842, 0.5975], ["Si", 0.0021, 0.0046, 0.5968], ["Si", 0.1689, 0.3366, 0.5963], ["Si", 0.3291, 0.6692, 0.5965], ["Si", 0.3343, 0.1704, 0.5969], ["Si", 0.4968, 0.5001, 0.5954], ["Si", 0.6654, 0.8363, 0.595], ["Si", 0.5028, 0.004, 0.5961], ["Si", 0.6684, 0.3306, 0.595], ["Si", 0.8315, 0.6677, 0.5959], ["Si", 0.8403, 0.1734, 0.5955], ["C", 0.1657, 0.6728, 0.5828], ["C", 0.337, 0.0054, 0.5829], ["C", 0.168, 0.1693, 0.5823], ["C", 0.3327, 0.5029, 0.5825], ["C", 0.4989, 0.8355, 0.5827], ["C", 0.501, 0.335, 0.583], ["C", 0.6639, 0.6685, 0.5822], ["C", 0.8344, 0.0023, 0.5831], ["C", 0.67, 0.1661, 0.5815], ["C", 0.8323, 0.5013, 0.5822], ["C", 0.9988, 0.8363, 0.583], ["C", 0.0045, 0.3391, 0.5819], ["Si", 0.1663, 0.6679, 0.5416], ["Si", 0.3339, 0.001, 0.5416], ["Si", 0.1669, 0.1668, 0.5413], ["Si", 0.3328, 0.5003, 0.5413], ["Si", 0.4995, 0.8337, 0.5412], ["Si", 0.4998, 0.3333, 0.5414], ["Si", 0.666, 0.6669, 0.541], ["Si", 0.8337, 0.0003, 0.5413], ["Si", 0.6672, 0.1663, 0.5408], ["Si", 0.8333, 0.5003, 0.5412], ["Si", 0.0, 0.834, 0.5417], ["Si", 0.001, 0.3345, 0.5411], ["C", 0.1667, 0.5, 0.5276], ["C", 0.3333, 0.8333, 0.5276], ["C", 0.1667, 1.0, 0.5276], ["C", 0.3333, 0.3333, 0.5276], ["C", 0.5, 0.6667, 0.5276], ["C", 0.5, 0.1667, 0.5276], ["C", 0.6667, 0.5, 0.5276], ["C", 0.8333, 0.8333, 0.5276], ["C", 0.6667, 1.0, 0.5276], ["C", 0.8333, 0.3333, 0.5276], ["C", 0.0, 0.6667, 0.5276], ["C", 0.0, 0.1667, 0.5276], ["Si", 0.1667, 0.5, 0.4864], ["Si", 0.3333, 0.8333, 0.4864], ["Si", 0.1667, 1.0, 0.4864], ["Si", 0.3333, 0.3333, 0.4864], ["Si", 0.5, 0.6667, 0.4864], ["Si", 0.5, 0.1667, 0.4864], ["Si", 0.6667, 0.5, 0.4864], ["Si", 0.8333, 0.8333, 0.4864], ["Si", 0.6667, 1.0, 0.4864], ["Si", 0.8333, 0.3333, 0.4864], ["Si", 0.0, 0.6667, 0.4864], ["Si", 0.0, 0.1667, 0.4864], ["C", 0.1667, 0.6667, 0.4727], ["C", 0.3333, 0.0, 0.4727], ["C", 0.1667, 0.1667, 0.4727], ["C", 0.3333, 0.5, 0.4727], ["C", 0.5, 0.8333, 0.4727], ["C", 0.5, 0.3333, 0.4727], ["C", 0.6667, 0.6667, 0.4727], ["C", 0.8333, 0.0, 0.4727], ["C", 0.6667, 0.1667, 0.4727], ["C", 0.8333, 0.5, 0.4727], ["C", 0.0, 0.8333, 0.4727], ["C", 0.0, 0.3333, 0.4727], ["Si", 0.1667, 0.6667, 0.4316], ["Si", 0.3333, 0.0, 0.4316], ["Si", 0.1667, 0.1667, 0.4316], ["Si", 0.3333, 0.5, 0.4316], ["Si", 0.5, 0.8333, 0.4316], ["Si", 0.5, 0.3333, 0.4316], ["Si", 0.6667, 0.6667, 0.4316], ["Si", 0.8333, 0.0, 0.4316], ["Si", 0.6667, 0.1667, 0.4316], ["Si", 0.8333, 0.5, 0.4316], ["Si", 0.0, 0.8333, 0.4316], ["Si", 0.0, 0.3333, 0.4316], ["C", 1.0, 0.5, 0.4181], ["C", 0.1667, 0.8333, 0.4181], ["C", 0.0, 0.0, 0.4181], ["C", 0.1667, 0.3333, 0.4181], ["C", 0.3333, 0.6667, 0.4181], ["C", 0.3333, 0.1667, 0.4181], ["C", 0.5, 0.5, 0.4181], ["C", 0.6667, 0.8333, 0.4181], ["C", 0.5, 1.0, 0.4181], ["C", 0.6667, 0.3333, 0.4181], ["C", 0.8333, 0.6667, 0.4181], ["C", 0.8333, 0.1667, 0.4181], ["Si", 1.0, 0.5, 0.3769], ["Si", 0.1667, 0.8333, 0.3769], ["Si", 0.0, 0.0, 0.3769], ["Si", 0.1667, 0.3333, 0.3769], ["Si", 0.3333, 0.6667, 0.3769], ["Si", 0.3333, 0.1667, 0.3769], ["Si", 0.5, 0.5, 0.3769], ["Si", 0.6667, 0.8333, 0.3769], ["Si", 0.5, 1.0, 0.3769], ["Si", 0.6667, 0.3333, 0.3769], ["Si", 0.8333, 0.6667, 0.3769], ["Si", 0.8333, 0.1667, 0.3769], ["C", 0.1667, 0.6667, 0.3632], ["C", 0.3333, 0.0, 0.3632], ["C", 0.1667, 0.1667, 0.3632], ["C", 0.3333, 0.5, 0.3632], ["C", 0.5, 0.8333, 0.3632], ["C", 0.5, 0.3333, 0.3632], ["C", 0.6667, 0.6667, 0.3632], ["C", 0.8333, 0.0, 0.3632], ["C", 0.6667, 0.1667, 0.3632], ["C", 0.8333, 0.5, 0.3632], ["C", 0.0, 0.8333, 0.3632], ["C", 0.0, 0.3333, 0.3632], ["H", 0.1667, 0.6667, 0.3399], ["H", 0.3333, 0.0, 0.3399], ["H", 0.1667, 0.1667, 0.3399], ["H", 0.3333, 0.5, 0.3399], ["H", 0.5, 0.8333, 0.3399], ["H", 0.5, 0.3333, 0.3399], ["H", 0.6667, 0.6667, 0.3399], ["H", 0.8333, 0.0, 0.3399], ["H", 0.6667, 0.1667, 0.3399], ["H", 0.8333, 0.5, 0.3399], ["H", 0.0, 0.8333, 0.3399], ["H", 0.0, 0.3333, 0.3399], ["Si", 0.9981, 0.5068, 1.0], ["Si", 0.1645, 0.832, 0.0004], ["Si", 0.0036, 0.001, 0.9973], ["Si", 0.166, 0.3315, 0.9978], ["Si", 0.3328, 0.666, 0.0], ["Si", 0.3336, 0.1663, 0.0011], ["Si", 0.5019, 0.5011, 0.9999], ["Si", 0.6663, 0.835, 0.9987], ["Si", 0.4994, 0.997, 0.002], ["Si", 0.6664, 0.3354, 0.0008], ["Si", 0.8316, 0.6665, 0.9986], ["Si", 0.8322, 0.1697, 0.9995], ["C", 0.1667, 0.6676, 0.0138], ["C", 0.3324, 0.9977, 0.0144], ["C", 0.1661, 0.1668, 0.0132], ["C", 0.3326, 0.4983, 0.0126], ["C", 0.5007, 0.8326, 0.0145], ["C", 0.5001, 0.3342, 0.0139], ["C", 0.6675, 0.6692, 0.0129], ["C", 0.8356, 0.0023, 0.0116], ["C", 0.6647, 0.1668, 0.0137], ["C", 0.8307, 0.5013, 0.0145], ["C", 0.9984, 0.8327, 0.0128], ["C", 0.0006, 0.337, 0.0122], ["Si", 0.1666, 0.6668, 0.0547], ["Si", 0.3328, 0.9991, 0.0552], ["Si", 0.166, 0.1667, 0.0542], ["Si", 0.333, 0.4992, 0.0541], ["Si", 0.5003, 0.833, 0.055], ["Si", 0.5001, 0.3338, 0.0549], ["Si", 0.6671, 0.6673, 0.0543], ["Si", 0.8341, 0.0004, 0.0537], ["Si", 0.6665, 0.1668, 0.0549], ["Si", 0.8328, 0.5005, 0.0549], ["Si", 0.9994, 0.8332, 0.0542], ["Si", 0.0005, 0.3341, 0.054], ["C", 0.1667, 0.5, 0.0683], ["C", 0.3333, 0.8333, 0.0683], ["C", 0.1667, 1.0, 0.0683], ["C", 0.3333, 0.3333, 0.0683], ["C", 0.5, 0.6667, 0.0683], ["C", 0.5, 0.1667, 0.0683], ["C", 0.6667, 0.5, 0.0683], ["C", 0.8333, 0.8333, 0.0683], ["C", 0.6667, 1.0, 0.0683], ["C", 0.8333, 0.3333, 0.0683], ["C", 0.0, 0.6667, 0.0683], ["C", 0.0, 0.1667, 0.0683], ["Si", 0.1667, 0.5, 0.1095], ["Si", 0.3333, 0.8333, 0.1095], ["Si", 0.1667, 1.0, 0.1095], ["Si", 0.3333, 0.3333, 0.1095], ["Si", 0.5, 0.6667, 0.1095], ["Si", 0.5, 0.1667, 0.1095], ["Si", 0.6667, 0.5, 0.1095], ["Si", 0.8333, 0.8333, 0.1095], ["Si", 0.6667, 1.0, 0.1095], ["Si", 0.8333, 0.3333, 0.1095], ["Si", 0.0, 0.6667, 0.1095], ["Si", 0.0, 0.1667, 0.1095], ["C", 0.1667, 0.6667, 0.1232], ["C", 0.3333, 0.0, 0.1232], ["C", 0.1667, 0.1667, 0.1232], ["C", 0.3333, 0.5, 0.1232], ["C", 0.5, 0.8333, 0.1232], ["C", 0.5, 0.3333, 0.1232], ["C", 0.6667, 0.6667, 0.1232], ["C", 0.8333, 0.0, 0.1232], ["C", 0.6667, 0.1667, 0.1232], ["C", 0.8333, 0.5, 0.1232], ["C", 0.0, 0.8333, 0.1232], ["C", 0.0, 0.3333, 0.1232], ["Si", 0.1667, 0.6667, 0.1643], ["Si", 0.3333, 0.0, 0.1643], ["Si", 0.1667, 0.1667, 0.1643], ["Si", 0.3333, 0.5, 0.1643], ["Si", 0.5, 0.8333, 0.1643], ["Si", 0.5, 0.3333, 0.1643], ["Si", 0.6667, 0.6667, 0.1643], ["Si", 0.8333, 0.0, 0.1643], ["Si", 0.6667, 0.1667, 0.1643], ["Si", 0.8333, 0.5, 0.1643], ["Si", 0.0, 0.8333, 0.1643], ["Si", 0.0, 0.3333, 0.1643], ["C", 1.0, 0.5, 0.1778], ["C", 0.1667, 0.8333, 0.1778], ["C", 0.0, 0.0, 0.1778], ["C", 0.1667, 0.3333, 0.1778], ["C", 0.3333, 0.6667, 0.1778], ["C", 0.3333, 0.1667, 0.1778], ["C", 0.5, 0.5, 0.1778], ["C", 0.6667, 0.8333, 0.1778], ["C", 0.5, 1.0, 0.1778], ["C", 0.6667, 0.3333, 0.1778], ["C", 0.8333, 0.6667, 0.1778], ["C", 0.8333, 0.1667, 0.1778], ["Si", 1.0, 0.5, 0.219], ["Si", 0.1667, 0.8333, 0.219], ["Si", 0.0, 0.0, 0.219], ["Si", 0.1667, 0.3333, 0.219], ["Si", 0.3333, 0.6667, 0.219], ["Si", 0.3333, 0.1667, 0.219], ["Si", 0.5, 0.5, 0.219], ["Si", 0.6667, 0.8333, 0.219], ["Si", 0.5, 1.0, 0.219], ["Si", 0.6667, 0.3333, 0.219], ["Si", 0.8333, 0.6667, 0.219], ["Si", 0.8333, 0.1667, 0.219], ["C", 0.1667, 0.6667, 0.2327], ["C", 0.3333, 0.0, 0.2327], ["C", 0.1667, 0.1667, 0.2327], ["C", 0.3333, 0.5, 0.2327], ["C", 0.5, 0.8333, 0.2327], ["C", 0.5, 0.3333, 0.2327], ["C", 0.6667, 0.6667, 0.2327], ["C", 0.8333, 0.0, 0.2327], ["C", 0.6667, 0.1667, 0.2327], ["C", 0.8333, 0.5, 0.2327], ["C", 0.0, 0.8333, 0.2327], ["C", 0.0, 0.3333, 0.2327], ["H", 0.1667, 0.6667, 0.256], ["H", 0.3333, 0.0, 0.256], ["H", 0.1667, 0.1667, 0.256], ["H", 0.3333, 0.5, 0.256], ["H", 0.5, 0.8333, 0.256], ["H", 0.5, 0.3333, 0.256], ["H", 0.6667, 0.6667, 0.256], ["H", 0.8333, 0.0, 0.256], ["H", 0.6667, 0.1667, 0.256], ["H", 0.8333, 0.5, 0.256], ["H", 0.0, 0.8333, 0.256], ["H", 0.0, 0.3333, 0.256], ["O", 0.5124, 0.3139, 0.9182], ["Ta", 0.4354, 0.5214, 0.88], ["Al", 0.695, 0.4941, 0.6915], ["Ta", 0.1465, 0.3276, 0.9197], ["Ta", 0.4572, 0.225, 0.7159], ["O", 0.2948, 0.5974, 0.8638], ["O", 0.485, 0.9795, 0.9646], ["O", 0.4806, 0.367, 0.6855], ["O", 0.9155, 0.0608, 0.6902], ["O", 0.4592, 0.8568, 0.8492], ["O", 0.9274, 0.6612, 0.8567], ["O", 0.9893, 0.8665, 0.7328], ["O", 0.2702, 0.6958, 0.8051], ["O", 0.5126, 0.7029, 0.7976], ["O", 0.1695, 0.8409, 0.9637], ["Ta", 0.6423, 0.1324, 0.7711], ["O", 0.172, 0.874, 0.6318], ["O", 0.4732, 0.7772, 0.6797], ["Al", 0.0437, 0.8195, 0.8762], ["O", 0.0434, 0.2852, 0.8836], ["O", 0.1184, 0.9295, 0.6867], ["O", 0.9511, 0.0569, 0.8026], ["O", 0.6769, 0.0762, 0.6761], ["Al", 0.9915, 0.6685, 0.9387], ["Al", 0.4926, 0.6394, 0.6987], ["O", 0.3284, 0.1755, 0.6331], ["O", 0.9663, 0.3078, 0.6775], ["O", 0.9664, 0.5545, 0.7363], ["O", 0.8079, 0.6644, 0.6309], ["Al", 0.5815, 0.9147, 0.656], ["Al", 0.2887, 0.6445, 0.668], ["O", 0.6878, 0.525, 0.8157], ["O", 0.5032, 0.6008, 0.8428], ["Al", 0.808, 0.3974, 0.7424], ["O", 0.817, 0.1861, 0.9645], ["O", 0.0361, 0.8595, 0.7908], ["Ta", 0.0526, 0.7183, 0.7116], ["O", 0.0157, 0.9998, 0.9622], ["Al", 0.4918, 0.8206, 0.9487], ["O", 0.3299, 0.5066, 0.6797], ["Ta", 0.6394, 0.4885, 0.9346], ["O", 0.7826, 0.222, 0.732], ["Al", 0.1705, 0.0164, 0.6514], ["O", 0.3418, 0.6777, 0.9651], ["O", 0.8302, 0.6602, 0.9626], ["O", 0.6571, 0.8272, 0.6326], ["Al", 0.6423, 0.6624, 0.8138], ["O", 0.1694, 0.6775, 0.6879], ["Ta", 0.9357, 0.9267, 0.7706], ["O", 0.673, 0.3029, 0.6298], ["Al", 0.3402, 0.9994, 0.9514], ["O", 0.9922, 0.5016, 0.6312], ["O", 0.6041, 0.5906, 0.9035], ["Ta", 0.8518, 0.5202, 0.8286], ["O", 0.8248, 0.5077, 0.9211], ["O", 0.2707, 0.1727, 0.7269], ["O", 0.0029, 0.8181, 0.9143], ["O", 0.1955, 0.7982, 0.7485], ["Al", 0.5842, 0.7762, 0.7636], ["O", 0.4954, 0.5038, 0.6319], ["O", 0.8806, 0.6323, 0.6913], ["O", 0.8453, 0.3625, 0.8476], ["Ta", 0.0733, 0.0553, 0.7108], ["Al", 0.6588, 0.6643, 0.6454], ["O", 0.1791, 0.165, 0.9137], ["Al", 0.3609, 0.1849, 0.8966], ["O", 0.286, 0.0125, 0.9169], ["O", 0.8641, 0.1891, 0.6311], ["O", 0.5772, 0.0995, 0.8105], ["O", 0.4318, 0.131, 0.866], ["Al", 0.3366, 0.3606, 0.6598], ["O", 0.5055, 0.6702, 0.7346], ["Ta", 0.4222, 0.005, 0.8378], ["O", 0.7332, 0.3492, 0.6783], ["Al", 0.017, 0.1905, 0.6551], ["O", 0.9994, 0.0955, 0.7457], ["O", 0.4478, 0.8292, 0.9124], ["O", 0.7679, 0.8073, 0.8353], ["O", 0.5179, 0.0083, 0.6326], ["Ta", 0.2843, 0.7381, 0.8886], ["Al", 0.1052, 0.9925, 0.931], ["O", 0.7677, 0.3326, 0.7788], ["O", 0.5213, 0.4991, 0.9645], ["O", 0.3642, 0.3319, 0.8742], ["Al", 0.8293, 0.167, 0.6997], ["O", 0.0166, 0.0276, 0.633], ["Al", 0.8721, 0.3638, 0.6533], ["O", 0.4949, 0.1308, 0.7494], ["O", 0.651, 0.9643, 0.7632], ["O", 0.6484, 0.8364, 0.9634], ["O", 0.3239, 0.6747, 0.6312], ["O", 0.3139, 0.5047, 0.9133], ["Ta", 0.1648, 0.7725, 0.7878], ["O", 0.8074, 0.0802, 0.8566], ["O", 0.0411, 0.9737, 0.863], ["O", 0.1302, 0.666, 0.913], ["Ta", 0.9036, 0.9932, 0.8412], ["O", 0.3391, 0.1485, 0.9663], ["O", 0.165, 0.3211, 0.9625], ["Ta", 0.8256, 0.3291, 0.9376], ["O", 0.0142, 0.3895, 0.9288], ["O", 0.2857, 0.9557, 0.8086], ["Al", 0.8688, 0.2502, 0.8727], ["O", 0.9839, 0.5306, 0.9654], ["O", 0.644, 0.6373, 0.6825], ["Al", 0.4004, 0.6907, 0.828], ["O", 0.6517, 0.4039, 0.7273], ["O", 0.2212, 0.8464, 0.866], ["O", 0.9897, 0.5981, 0.7994], ["O", 0.4465, 0.1067, 0.6857], ["O", 0.7461, 0.7706, 0.7748], ["O", 0.1758, 0.1896, 0.6746], ["Al", 0.5914, 0.1755, 0.66], ["O", 0.6756, 0.3445, 0.9646], ["O", 0.1757, 0.333, 0.6324], ["O", 0.7579, 0.226, 0.9037]]}, "structure_after_r2scan": {"lattice_angstrom": [[9.228, 5.328, 0.0], [-9.228, 5.328, 0.0], [0.0, 0.0, 45.989]], "sites_fractional": [["Si", 0.0, 0.5031, 0.5962], ["Si", 0.1679, 0.8399, 0.5971], ["Si", 0.0014, 0.0025, 0.5964], ["Si", 0.1683, 0.3343, 0.5961], ["Si", 0.329, 0.6671, 0.5966], ["Si", 0.334, 0.1697, 0.5964], ["Si", 0.4964, 0.4982, 0.5949], ["Si", 0.6648, 0.8337, 0.5951], ["Si", 0.5031, 0.0017, 0.5962], ["Si", 0.6614, 0.3274, 0.5954], ["Si", 0.8317, 0.6656, 0.596], ["Si", 0.8396, 0.1737, 0.5957], ["C", 0.1654, 0.6709, 0.583], ["C", 0.3375, 0.0042, 0.583], ["C", 0.1668, 0.1673, 0.582], ["C", 0.332, 0.5014, 0.5825], ["C", 0.4986, 0.8333, 0.5827], ["C", 0.4984, 0.3342, 0.582], ["C", 0.6643, 0.6671, 0.5822], ["C", 0.8334, 0.0016, 0.5836], ["C", 0.6696, 0.1656, 0.5818], ["C", 0.8304, 0.4982, 0.5828], ["C", 0.9984, 0.8344, 0.5829], ["C", 0.004, 0.3377, 0.582], ["Si", 0.1662, 0.6675, 0.5417], ["Si", 0.3343, 0.001, 0.5416], ["Si", 0.1668, 0.1666, 0.5412], ["Si", 0.3326, 0.5, 0.5413], ["Si", 0.4995, 0.8333, 0.5413], ["Si", 0.4993, 0.3331, 0.541], ["Si", 0.666, 0.6666, 0.541], ["Si", 0.8334, 0.0003, 0.5415], ["Si", 0.6674, 0.1663, 0.541], ["Si", 0.8328, 0.4996, 0.5415], ["Si", 0.9998, 0.8335, 0.5416], ["Si", 0.001, 0.3343, 0.5412], ["C", 0.1667, 0.5, 0.5276], ["C", 0.3333, 0.8333, 0.5276], ["C", 0.1667, 1.0, 0.5276], ["C", 0.3333, 0.3333, 0.5276], ["C", 0.5, 0.6667, 0.5276], ["C", 0.5, 0.1667, 0.5276], ["C", 0.6667, 0.5, 0.5276], ["C", 0.8333, 0.8333, 0.5276], ["C", 0.6667, 1.0, 0.5276], ["C", 0.8333, 0.3333, 0.5276], ["C", 0.0, 0.6667, 0.5276], ["C", 0.0, 0.1667, 0.5276], ["Si", 0.1667, 0.5, 0.4864], ["Si", 0.3333, 0.8333, 0.4864], ["Si", 0.1667, 1.0, 0.4864], ["Si", 0.3333, 0.3333, 0.4864], ["Si", 0.5, 0.6667, 0.4864], ["Si", 0.5, 0.1667, 0.4864], ["Si", 0.6667, 0.5, 0.4864], ["Si", 0.8333, 0.8333, 0.4864], ["Si", 0.6667, 1.0, 0.4864], ["Si", 0.8333, 0.3333, 0.4864], ["Si", 0.0, 0.6667, 0.4864], ["Si", 0.0, 0.1667, 0.4864], ["C", 0.1667, 0.6667, 0.4727], ["C", 0.3333, 0.0, 0.4727], ["C", 0.1667, 0.1667, 0.4727], ["C", 0.3333, 0.5, 0.4727], ["C", 0.5, 0.8333, 0.4727], ["C", 0.5, 0.3333, 0.4727], ["C", 0.6667, 0.6667, 0.4727], ["C", 0.8333, 0.0, 0.4727], ["C", 0.6667, 0.1667, 0.4727], ["C", 0.8333, 0.5, 0.4727], ["C", 0.0, 0.8333, 0.4727], ["C", 0.0, 0.3333, 0.4727], ["Si", 0.1667, 0.6667, 0.4316], ["Si", 0.3333, 0.0, 0.4316], ["Si", 0.1667, 0.1667, 0.4316], ["Si", 0.3333, 0.5, 0.4316], ["Si", 0.5, 0.8333, 0.4316], ["Si", 0.5, 0.3333, 0.4316], ["Si", 0.6667, 0.6667, 0.4316], ["Si", 0.8333, 0.0, 0.4316], ["Si", 0.6667, 0.1667, 0.4316], ["Si", 0.8333, 0.5, 0.4316], ["Si", 0.0, 0.8333, 0.4316], ["Si", 0.0, 0.3333, 0.4316], ["C", 1.0, 0.5, 0.4181], ["C", 0.1667, 0.8333, 0.4181], ["C", 0.0, 0.0, 0.4181], ["C", 0.1667, 0.3333, 0.4181], ["C", 0.3333, 0.6667, 0.4181], ["C", 0.3333, 0.1667, 0.4181], ["C", 0.5, 0.5, 0.4181], ["C", 0.6667, 0.8333, 0.4181], ["C", 0.5, 1.0, 0.4181], ["C", 0.6667, 0.3333, 0.4181], ["C", 0.8333, 0.6667, 0.4181], ["C", 0.8333, 0.1667, 0.4181], ["Si", 1.0, 0.5, 0.3769], ["Si", 0.1667, 0.8333, 0.3769], ["Si", 0.0, 0.0, 0.3769], ["Si", 0.1667, 0.3333, 0.3769], ["Si", 0.3333, 0.6667, 0.3769], ["Si", 0.3333, 0.1667, 0.3769], ["Si", 0.5, 0.5, 0.3769], ["Si", 0.6667, 0.8333, 0.3769], ["Si", 0.5, 1.0, 0.3769], ["Si", 0.6667, 0.3333, 0.3769], ["Si", 0.8333, 0.6667, 0.3769], ["Si", 0.8333, 0.1667, 0.3769], ["C", 0.1667, 0.6667, 0.3632], ["C", 0.3333, 0.0, 0.3632], ["C", 0.1667, 0.1667, 0.3632], ["C", 0.3333, 0.5, 0.3632], ["C", 0.5, 0.8333, 0.3632], ["C", 0.5, 0.3333, 0.3632], ["C", 0.6667, 0.6667, 0.3632], ["C", 0.8333, 0.0, 0.3632], ["C", 0.6667, 0.1667, 0.3632], ["C", 0.8333, 0.5, 0.3632], ["C", 0.0, 0.8333, 0.3632], ["C", 0.0, 0.3333, 0.3632], ["H", 0.1667, 0.6667, 0.3399], ["H", 0.3333, 0.0, 0.3399], ["H", 0.1667, 0.1667, 0.3399], ["H", 0.3333, 0.5, 0.3399], ["H", 0.5, 0.8333, 0.3399], ["H", 0.5, 0.3333, 0.3399], ["H", 0.6667, 0.6667, 0.3399], ["H", 0.8333, 0.0, 0.3399], ["H", 0.6667, 0.1667, 0.3399], ["H", 0.8333, 0.5, 0.3399], ["H", 0.0, 0.8333, 0.3399], ["H", 0.0, 0.3333, 0.3399], ["Si", 0.9982, 0.5033, 0.0002], ["Si", 0.1639, 0.8293, 0.0007], ["Si", 0.003, 0.9986, 0.9973], ["Si", 0.1681, 0.3304, 0.9978], ["Si", 0.3328, 0.664, 0.0003], ["Si", 0.3333, 0.164, 0.0009], ["Si", 0.5023, 0.4987, 0.0], ["Si", 0.6666, 0.8328, 0.9991], ["Si", 0.4992, 0.9952, 0.0022], ["Si", 0.6669, 0.3324, 0.001], ["Si", 0.8314, 0.6635, 0.9988], ["Si", 0.8321, 0.1665, 0.9999], ["C", 0.1666, 0.6653, 0.0138], ["C", 0.3321, 0.9958, 0.0143], ["C", 0.1662, 0.1649, 0.013], ["C", 0.3336, 0.4969, 0.0126], ["C", 0.5006, 0.831, 0.0146], ["C", 0.5001, 0.3316, 0.0138], ["C", 0.6675, 0.6669, 0.0129], ["C", 0.8357, 0.0, 0.0118], ["C", 0.6649, 0.1645, 0.0138], ["C", 0.8312, 0.4989, 0.0144], ["C", 0.9981, 0.8307, 0.0127], ["C", 0.0014, 0.3344, 0.012], ["Si", 0.1665, 0.6664, 0.0548], ["Si", 0.3327, 0.9987, 0.0552], ["Si", 0.1661, 0.1663, 0.0542], ["Si", 0.3332, 0.499, 0.0542], ["Si", 0.5002, 0.8328, 0.0551], ["Si", 0.5, 0.3332, 0.0548], ["Si", 0.6671, 0.6669, 0.0543], ["Si", 0.8342, 1.0, 0.0539], ["Si", 0.6663, 0.1663, 0.055], ["Si", 0.8328, 0.5001, 0.0549], ["Si", 0.9992, 0.8327, 0.0542], ["Si", 0.0007, 0.3336, 0.054], ["C", 0.1667, 0.5, 0.0683], ["C", 0.3333, 0.8333, 0.0683], ["C", 0.1667, 1.0, 0.0683], ["C", 0.3333, 0.3333, 0.0683], ["C", 0.5, 0.6667, 0.0683], ["C", 0.5, 0.1667, 0.0683], ["C", 0.6667, 0.5, 0.0683], ["C", 0.8333, 0.8333, 0.0683], ["C", 0.6667, 1.0, 0.0683], ["C", 0.8333, 0.3333, 0.0683], ["C", 0.0, 0.6667, 0.0683], ["C", 0.0, 0.1667, 0.0683], ["Si", 0.1667, 0.5, 0.1095], ["Si", 0.3333, 0.8333, 0.1095], ["Si", 0.1667, 1.0, 0.1095], ["Si", 0.3333, 0.3333, 0.1095], ["Si", 0.5, 0.6667, 0.1095], ["Si", 0.5, 0.1667, 0.1095], ["Si", 0.6667, 0.5, 0.1095], ["Si", 0.8333, 0.8333, 0.1095], ["Si", 0.6667, 1.0, 0.1095], ["Si", 0.8333, 0.3333, 0.1095], ["Si", 0.0, 0.6667, 0.1095], ["Si", 0.0, 0.1667, 0.1095], ["C", 0.1667, 0.6667, 0.1232], ["C", 0.3333, 0.0, 0.1232], ["C", 0.1667, 0.1667, 0.1232], ["C", 0.3333, 0.5, 0.1232], ["C", 0.5, 0.8333, 0.1232], ["C", 0.5, 0.3333, 0.1232], ["C", 0.6667, 0.6667, 0.1232], ["C", 0.8333, 0.0, 0.1232], ["C", 0.6667, 0.1667, 0.1232], ["C", 0.8333, 0.5, 0.1232], ["C", 0.0, 0.8333, 0.1232], ["C", 0.0, 0.3333, 0.1232], ["Si", 0.1667, 0.6667, 0.1643], ["Si", 0.3333, 0.0, 0.1643], ["Si", 0.1667, 0.1667, 0.1643], ["Si", 0.3333, 0.5, 0.1643], ["Si", 0.5, 0.8333, 0.1643], ["Si", 0.5, 0.3333, 0.1643], ["Si", 0.6667, 0.6667, 0.1643], ["Si", 0.8333, 0.0, 0.1643], ["Si", 0.6667, 0.1667, 0.1643], ["Si", 0.8333, 0.5, 0.1643], ["Si", 0.0, 0.8333, 0.1643], ["Si", 0.0, 0.3333, 0.1643], ["C", 1.0, 0.5, 0.1778], ["C", 0.1667, 0.8333, 0.1778], ["C", 0.0, 0.0, 0.1778], ["C", 0.1667, 0.3333, 0.1778], ["C", 0.3333, 0.6667, 0.1778], ["C", 0.3333, 0.1667, 0.1778], ["C", 0.5, 0.5, 0.1778], ["C", 0.6667, 0.8333, 0.1778], ["C", 0.5, 1.0, 0.1778], ["C", 0.6667, 0.3333, 0.1778], ["C", 0.8333, 0.6667, 0.1778], ["C", 0.8333, 0.1667, 0.1778], ["Si", 1.0, 0.5, 0.219], ["Si", 0.1667, 0.8333, 0.219], ["Si", 0.0, 0.0, 0.219], ["Si", 0.1667, 0.3333, 0.219], ["Si", 0.3333, 0.6667, 0.219], ["Si", 0.3333, 0.1667, 0.219], ["Si", 0.5, 0.5, 0.219], ["Si", 0.6667, 0.8333, 0.219], ["Si", 0.5, 1.0, 0.219], ["Si", 0.6667, 0.3333, 0.219], ["Si", 0.8333, 0.6667, 0.219], ["Si", 0.8333, 0.1667, 0.219], ["C", 0.1667, 0.6667, 0.2327], ["C", 0.3333, 0.0, 0.2327], ["C", 0.1667, 0.1667, 0.2327], ["C", 0.3333, 0.5, 0.2327], ["C", 0.5, 0.8333, 0.2327], ["C", 0.5, 0.3333, 0.2327], ["C", 0.6667, 0.6667, 0.2327], ["C", 0.8333, 0.0, 0.2327], ["C", 0.6667, 0.1667, 0.2327], ["C", 0.8333, 0.5, 0.2327], ["C", 0.0, 0.8333, 0.2327], ["C", 0.0, 0.3333, 0.2327], ["H", 0.1667, 0.6667, 0.256], ["H", 0.3333, 0.0, 0.256], ["H", 0.1667, 0.1667, 0.256], ["H", 0.3333, 0.5, 0.256], ["H", 0.5, 0.8333, 0.256], ["H", 0.5, 0.3333, 0.256], ["H", 0.6667, 0.6667, 0.256], ["H", 0.8333, 0.0, 0.256], ["H", 0.6667, 0.1667, 0.256], ["H", 0.8333, 0.5, 0.256], ["H", 0.0, 0.8333, 0.256], ["H", 0.0, 0.3333, 0.256], ["O", 0.5173, 0.3049, 0.9177], ["Ta", 0.4468, 0.5218, 0.8802], ["Al", 0.7019, 0.4842, 0.69], ["Ta", 0.1579, 0.3301, 0.9195], ["Ta", 0.4624, 0.2181, 0.7153], ["O", 0.3076, 0.5911, 0.8612], ["O", 0.4839, 0.9762, 0.9648], ["O", 0.4878, 0.3581, 0.6843], ["O", 0.9182, 0.0468, 0.6892], ["O", 0.4741, 0.8593, 0.8538], ["O", 0.9357, 0.65, 0.8566], ["O", 0.0034, 0.8583, 0.7329], ["O", 0.3202, 0.7533, 0.8084], ["O", 0.515, 0.683, 0.7983], ["O", 0.168, 0.8352, 0.9637], ["Ta", 0.635, 0.119, 0.7719], ["O", 0.173, 0.8708, 0.6314], ["O", 0.4761, 0.7657, 0.6803], ["Al", 0.0506, 0.8042, 0.8775], ["O", 0.0544, 0.2893, 0.8837], ["O", 0.1233, 0.9216, 0.6862], ["O", 0.9947, 0.0508, 0.8017], ["O", 0.6816, 0.0664, 0.6758], ["Al", 0.9939, 0.6621, 0.9393], ["Al", 0.4946, 0.6254, 0.6989], ["O", 0.325, 0.1753, 0.6328], ["O", 0.9782, 0.2973, 0.6792], ["O", 0.9705, 0.5433, 0.7371], ["O", 0.8097, 0.6618, 0.631], ["Al", 0.5793, 0.9044, 0.6563], ["Al", 0.2927, 0.6332, 0.668], ["O", 0.7097, 0.525, 0.8136], ["O", 0.5374, 0.6157, 0.8456], ["Al", 0.8124, 0.382, 0.7423], ["O", 0.8168, 0.179, 0.9646], ["O", 0.0097, 0.8066, 0.7895], ["Ta", 0.0573, 0.7062, 0.7124], ["O", 0.0141, 0.9952, 0.9621], ["Al", 0.4936, 0.8184, 0.9497], ["O", 0.3341, 0.4947, 0.6792], ["Ta", 0.6421, 0.4786, 0.9355], ["O", 0.7851, 0.2084, 0.7315], ["Al", 0.171, 0.0114, 0.6508], ["O", 0.3423, 0.6753, 0.9654], ["O", 0.83, 0.6525, 0.9627], ["O", 0.656, 0.8202, 0.6327], ["Al", 0.6567, 0.6566, 0.8136], ["O", 0.1727, 0.6635, 0.6885], ["Ta", 0.9394, 0.9097, 0.7699], ["O", 0.6339, 0.2893, 0.6294], ["Al", 0.3381, 0.994, 0.9515], ["O", 0.9959, 0.4995, 0.6314], ["O", 0.608, 0.5851, 0.9053], ["Ta", 0.8685, 0.5121, 0.8278], ["O", 0.8287, 0.5, 0.9212], ["O", 0.2746, 0.1682, 0.7262], ["O", 0.0046, 0.8094, 0.9148], ["O", 0.2042, 0.7916, 0.7491], ["Al", 0.5782, 0.7616, 0.7638], ["O", 0.4963, 0.4988, 0.6316], ["O", 0.8864, 0.6247, 0.692], ["O", 0.8477, 0.3516, 0.8476], ["Ta", 0.0795, 0.0467, 0.7101], ["Al", 0.6593, 0.6579, 0.6453], ["O", 0.1811, 0.1612, 0.914], ["Al", 0.362, 0.1774, 0.8963], ["O", 0.2848, 0.0062, 0.9168], ["O", 0.8665, 0.1943, 0.6316], ["O", 0.5554, 0.0778, 0.8097], ["O", 0.4186, 0.1137, 0.8647], ["Al", 0.3419, 0.3494, 0.6581], ["O", 0.502, 0.652, 0.7349], ["Ta", 0.4005, 0.9784, 0.8379], ["O", 0.7479, 0.3453, 0.6757], ["Al", 0.0215, 0.1808, 0.655], ["O", 0.9931, 0.0754, 0.7445], ["O", 0.4518, 0.8243, 0.9133], ["O", 0.7902, 0.8106, 0.8318], ["O", 0.5209, 0.0006, 0.6327], ["Ta", 0.2929, 0.7226, 0.8893], ["Al", 0.1036, 0.9868, 0.9311], ["O", 0.769, 0.3186, 0.7789], ["O", 0.5222, 0.4929, 0.9644], ["O", 0.3682, 0.3304, 0.8752], ["Al", 0.8329, 0.1522, 0.6997], ["O", 0.0159, 0.0229, 0.6327], ["Al", 0.8959, 0.361, 0.6548], ["O", 0.4938, 0.1234, 0.7492], ["O", 0.6379, 0.948, 0.7639], ["O", 0.6501, 0.8341, 0.9639], ["O", 0.327, 0.6714, 0.6315], ["O", 0.3175, 0.5166, 0.9115], ["Ta", 0.1731, 0.771, 0.7885], ["O", 0.834, 0.0806, 0.8539], ["O", 0.0539, 0.9616, 0.8643], ["O", 0.133, 0.6582, 0.9124], ["Ta", 0.931, 0.9912, 0.84], ["O", 0.338, 0.1435, 0.9661], ["O", 0.1767, 0.3241, 0.9623], ["Ta", 0.8299, 0.3215, 0.9376], ["O", 0.0196, 0.3808, 0.9298], ["O", 0.2593, 0.9552, 0.8099], ["Al", 0.8766, 0.241, 0.8722], ["O", 0.9854, 0.5233, 0.9652], ["O", 0.6484, 0.6281, 0.6825], ["Al", 0.4276, 0.7032, 0.8302], ["O", 0.6597, 0.3924, 0.7258], ["O", 0.2243, 0.8275, 0.8661], ["O", 0.0281, 0.5802, 0.8028], ["O", 0.4561, 0.1004, 0.6857], ["O", 0.7461, 0.7662, 0.773], ["O", 0.1787, 0.1807, 0.6743], ["Al", 0.5993, 0.1701, 0.659], ["O", 0.6771, 0.3379, 0.9646], ["O", 0.1749, 0.3271, 0.6323], ["O", 0.7679, 0.2172, 0.9035]]}, "definitions": "The barrier for holes is the channel's valence edge less the insulator's, and that for electrons is the insulator's conduction edge less the channel's. By our own rule, the glass's valence edge passes over one filled level for every 20 anions, which in oxides usually puts it 0.2 to 0.7 eV under the highest, and with nitrogen can put it further. Its conduction edge passes over up to as many empty levels that are spread over fewer than ten atoms.", "run_times": ["r²SCAN and HSE06 on the channel's crystal (8 atoms): 8 s on 16 vCPUs (Intel Xeon).", "melt, quench and vibrations of the glass with PET-MAD, 6 runs (110 atoms): 2,132 to 2,252 s each on 4 vCPUs (AMD EPYC).", "r²SCAN relaxation of the glass in the DFT code, 6 runs (110 atoms): 205 to 323 s each on 16 vCPUs (AMD EPYC, Intel Xeon).", "levels of the glass in the DFT code, once with HSE06 and twice with dielectric-dependent PBE0, 6 runs (110 atoms): 183 to 778 s each on 16 vCPUs (AMD EPYC, Intel Xeon).", "melt and quench of the insulator on the channel with PET-MAD, 10 runs (284 atoms): 673 to 5,491 s each on 16 vCPUs (AMD EPYC, Intel Xeon).", "r²SCAN relaxation of the stack in the DFT code, 10 runs (380 atoms): 177 to 389 s each on 16 vCPUs (AMD EPYC, Intel Xeon)."]}